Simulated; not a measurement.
{"formula": "AgGaSiSe4", "space_group": "I-4", "property": "point defect", "of": {"defect": "Se vacancy"}, "method": {"name": "DD-RSH-CAM supercell at one k-point, with the atoms held where r²SCAN+rVV10 left them after a search in PBEsol, and corrected for its size", "program": "VASP 6.6.1, with our DFT code for the band gap and the permittivities, and pydefect 0.10.1 for the correction", "known_error": "Seven anion vacancies' levels were 0.2 eV from measured ones on average."}, "notes": ["Charges from +2 to −2 were calculated, in a supercell of 56 atoms whose images lie 11.5 Å apart. There, at one mean-value k-point, away from Γ, VASP relaxed 14 defect structures with PBEsol, and then, with r²SCAN+rVV10, the best at each charge that the defect held. A relaxation stops, often at its first step in the second functional, once it is predicted to gain under 4 meV more in the first or 8 meV in the second, and that gain is counted. One that runs out of steps may have up to 50 meV left. The size correction (after Kumagai and Oba) uses a static permittivity of 9.3 to 10.0 by axis.", "Only the nearest neighbours are listed, so longer bonds may be left out.", "The remaining notes are on the crystal's structure and ground state.", "r²SCAN+rVV10 puts Cu's and Ag's filled d levels too high, so such a compound's gap is typically 0.6 to 1.1 eV too narrow, and can close."], "values": {"host_band_gap_eV": 3.09, "stable_charges": [2, 0, -1, -2], "transition_levels": [{"charges": "+2/0", "above_valence_band_eV": 0.85, "below_conduction_band_eV": 2.24}, {"charges": "0/-1", "above_valence_band_eV": 1.78, "below_conduction_band_eV": 1.31}, {"charges": "-1/-2", "above_valence_band_eV": 2.29, "below_conduction_band_eV": 0.8}]}, "structure": {"cell": {"a": 5.749, "c": 10.253}, "sites": [["Ag", "2a", 0, 0, 0], ["Ga", "2c", 0, 0.5, 0.25], ["Si", "2b", 0, 0, 0.5], ["Se", "8g", 0.2146, 0.2336, 0.6346]], "relaxed_in": "r²SCAN+rVV10", "starting_structure": "a guess, made by putting other elements into a structure that a learned potential had relaxed, and scaling its cell"}, "ground_state": {"method": "r²SCAN+rVV10", "program": "our DFT code", "energy_above_hull_meV_per_atom": 0, "magnetic_order": "none"}, "notes_on_the_results": {"notes": ["VASP then ran DD-RSH-CAM on five of the defect's structures and on the perfect cell, with the atoms held. Those are the states that were stable in r²SCAN or might become so, and the hybrid hasn't tested any other charge. The valence-band top is the perfect cell's highest level, moved by r²SCAN's step from its k-point to the true top, and the gap of 3.1 eV is DD-RSH-CAM's by our DFT code. DD-RSH-CAM's share of exact exchange falls from 100% at short range to 14% at long range, which is the inverse of the crystal's electronic permittivity, and is half way between at 0.4 Å.", "As the Fermi level rises through the gap, the defect's charge goes from +2 to 0, then −1, then −2. (+2/0) lies 0.85 eV above the valence-band top and 2.24 eV below the conduction-band bottom. It takes more than one electron at once (negative U), and there the charge +1 lies 0.54 eV higher. (0/−1) lies 1.78 eV above the valence-band top and 1.31 eV below the conduction-band bottom. (−1/−2) lies 2.29 eV above the valence-band top and 0.80 eV below the conduction-band bottom.", "Counting from the valence-band top, the study from r²SCAN+rVV10's energies, in HSE06's gap of 2.6 eV, has (+2/0) at 0.41 eV; (0/−1) at 1.49 eV; (−1/−2) at 1.99 eV. That puts (+2/0) 2.23 eV, (0/−1) 1.16 eV and (−1/−2) 0.65 eV below HSE06's conduction-band bottom.", "At a charge of +2, one Ga atom nearby moves 1.0 Å away from the site, and then has 3 Se at 2.37 Å and 1 Ag at 2.73 Å. At a charge of 0, one Ag atom nearby moves 1.6 Å towards the site, and then has 1 Si at 2.50 Å, 1 Ga at 2.63 Å and 2 Se at 2.84 to 3.03 Å. At a charge of −1, with one unpaired electron and 65% of the atoms' spin on one Ga, one Si, one Ag and one Se, one Ag atom nearby moves 1.6 Å towards the site, and then has 1 Si at 2.48 Å, 1 Ga at 2.58 Å and 1 Se at 2.80 Å. At a charge of −2, one Ag atom nearby moves 1.6 Å towards the site, and then has 1 Si at 2.45 Å, 1 Ga at 2.55 Å and 1 Se at 2.78 Å."]}, "run_times": {"this_property": ["Our DFT code, r²SCAN DFPT permittivity and Born charges with their ground state (7 atoms, 5×5×5 k-mesh, further k-points of its own for the field's response): 17 s on 16 vCPUs (AMD EPYC).", "Our DFT code, RPA@r²SCAN dielectric matrix at one q-point with its ground state (7 atoms, 4 k-points, 707 empty bands, 150 eV screening cutoff): 12 s on 16 vCPUs (Intel Xeon).", "Our DFT code, DD-RSH-CAM single point (7 atoms, 4×4×4 k-mesh): 19 s on 16 vCPUs (AMD EPYC).", "Our DFT code, DD-RSH-CAM's screened stand-in single point with band energies (7 atoms, 4×4×4 k-mesh, bands at 3 k-points): 34 s on 16 vCPUs (AMD EPYC).", "Our DFT code, r²SCAN single point, 2 runs (7 atoms): 9 s (4×4×4 k-mesh) and 13 s (245 k-points) on 4 vCPUs (AMD EPYC).", "Our DFT code, r²SCAN single point with band energies, 2 runs (7 atoms, 4×4×4 k-mesh): 8 s (bands at 13 k-points) and 14 s (bands at 63 k-points) on 4 vCPUs (AMD EPYC).", "Our DFT code, HSE06 single point with band energies (7 atoms, 4×4×4 k-mesh, bands at 3 k-points): 2.2 min on 16 vCPUs (Intel Xeon).", "Our DFT code, r²SCAN single point with band energies (7 atoms, 5×5×5 k-mesh, bands at 4 k-points): 14 s on 4 vCPUs (Intel Xeon).", "Our DFT code, r²SCAN DFPT Γ-point phonons, permittivity and Born charges with their ground state (7 atoms, 5×5×5 k-mesh, further k-points of its own for the field's response): 51 s on 16 vCPUs (Intel Xeon).", "pydefect, finite-size charge corrections, 19 runs: 2 to 3 s each on 4 vCPUs, summing to 45 s.", "Its runs, timed or not, include those on the perfect crystal, and the semilocal search for the defect's structures."]}}